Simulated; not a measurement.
{"formula": "SrV3O7", "space_group": "Pmmn", "property": "band gap", "method": {"name": "HSE06, without phonons or spin–orbit coupling", "program": "dft", "known_error": "In our tests on seven magnetic oxides of Ti or V, HSE06's gap was 0.9 to 2.2 eV wider than the measured one."}, "notes": ["Excitations within a partly filled d shell can absorb light far below this gap.", "Coordinates of k are in the reciprocal axes of the conventional cell.", "The remaining notes are on the crystal's structure and ground state.", "r²SCAN+U can choose the wrong magnetic order, or give one to a crystal that really has none.", "A U can give moments to a compound with one d electron that really has none, as it does the metal SrVO₃, and VO₂, whose ions really pair."], "structure": {"origin_choice": 2, "cell": {"a": 5.271, "b": 10.495, "c": 5.4}, "sites": [["Sr", "2a", 0.25, 0.25, 0.1446], ["V", "2b", 0.25, 0.75, 0.4094], ["V", "4e", 0.25, 0.0167, 0.622], ["O", "2b", 0.25, 0.75, 0.1084], ["O", "4e", 0.25, 0.049, 0.9143], ["O", "8g", 0.0132, 0.6205, 0.5385]], "relaxed_in": "r²SCAN+U (U = 1 eV on V)", "starting_structure": "a measured one from the Crystallography Open Database"}, "values": {"band_gap_eV": 3.74, "gap_type": "indirect", "valence_top_at": "zone-boundary point k = (0.5, 0, 0)", "conduction_bottom_at": "Γ", "least_direct_gap_eV": 3.82, "least_direct_gap_at": "zone-boundary point k = (0.5, 0.5, 0.5)", "sizes_of_the_largest_moments_within_atomic_spheres_μB": {"V": 0.71}}, "ground_state": {"method": "r²SCAN+U", "program": "dft", "energy_above_hull_meV_per_atom": 10, "band_gap_eV": 2.18, "magnetic_order": "antiferromagnetic"}, "run_times": {"this_property": ["HSE06 single point (22 atoms, 24 k-points, spin-polarised): 98 s on 16 vCPUs (AMD EPYC)."]}}